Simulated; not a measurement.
{"formula": "KGa2VO6", "space_group": "C2/c", "property": "electric field gradients and quadrupole couplings", "method": {"name": "r²SCAN", "program": "dft", "known_error": "In our tests on 74 crystals, 83 quadrupole couplings of various elements lay typically 10% from the measured ones, and within 25% four times in five, though small ones can be far off."}, "notes": ["The gradients are for atoms at rest. Vzz is the tensor's principal value of largest size. A coupling is the size of eQVzz/h, for the isotope's tabulated quadrupole moment Q (Stone, IAEA, INDC(NDS)-0833, 2021). A site's number counts its element's sites in the structure's order.", "The remaining notes are on the crystal's structure and ground state.", "In a chromate or an alkali metal's vanadate, the gap in r²SCAN can be too wide, as four were by 15 to 23% in our tests."], "caution": "Some of these results are doubtful; see the notes after them.", "values": {"sites": {"K": {"Vzz_1e21_V_per_m2": 1.88, "asymmetry": 0.64, "isotope": "39K", "quadrupole_coupling_size_MHz": 2.74, "highest_NQR_line_MHz": 1.46}, "Ga": {"Vzz_1e21_V_per_m2": -3.3, "asymmetry": 0.85, "Vzz_axis": "at 40° to its shortest bond (to O)", "isotope": "69Ga", "quadrupole_coupling_size_MHz": 13.7, "highest_NQR_line_MHz": 7.6}, "V": {"Vzz_1e21_V_per_m2": -2.07, "asymmetry": 0.75, "isotope": "51V", "quadrupole_coupling_size_MHz": 2.6, "highest_NQR_line_MHz": 0.523}, "O1": {"Vzz_1e21_V_per_m2": 5.04, "asymmetry": 0.34, "isotope": "17O", "quadrupole_coupling_size_MHz": 3.12, "highest_NQR_line_MHz": 0.915}, "O2": {"Vzz_1e21_V_per_m2": 7.52, "asymmetry": 0.72, "isotope": "17O", "quadrupole_coupling_size_MHz": 4.66, "highest_NQR_line_MHz": 1.29}, "O3": {"Vzz_1e21_V_per_m2": 5.16, "asymmetry": 0.16, "isotope": "17O", "quadrupole_coupling_size_MHz": 3.19, "highest_NQR_line_MHz": 0.952}}}, "structure": {"cell": {"a": 8.92, "b": 11.518, "c": 6.122, "beta": 113.38}, "sites": [["K", "4e", 0, 0.1039, 0.25], ["Ga", "8f", 0.1257, 0.4262, 0.1535], ["V", "4e", 0, 0.8017, 0.25], ["O", "8f", 0.0801, 0.2769, 0.0056], ["O", "8f", 0.1205, 0.4494, 0.4552], ["O", "8f", 0.1425, 0.1052, 0.7254]], "relaxed_in": "r²SCAN", "starting_structure": "a calculated one from the Alexandria database"}, "ground_state": {"method": "r²SCAN", "program": "dft", "energy_above_hull_meV_per_atom": 59, "magnetic_order": "none"}, "notes_on_the_results": {"notes": ["By Löwdin's projections, Ga's p orbital along the axis of Vzz holds 0.42 electrons, and the two across it 0.42 each on average. These counts move charge from anions to cations, so they compare only between sites with like neighbours, and to about 0.03 electron. In our tests an imbalance of under 0.2 electron followed the gradient poorly.", "Where the asymmetry is near 1, Vzz's sign and axis say little."]}, "run_times": {"this_property": ["r²SCAN single point with electric field gradients (20 atoms, 150 k-points): 10 s on 16 vCPUs (Intel Xeon).", "r²SCAN single point (20 atoms, 150 k-points): 16 s on 16 vCPUs (Intel Xeon).", "Together these used 6.9 vCPU-minutes."]}}